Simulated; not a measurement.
{"formula": "Ba4SrTe5", "space_group": "I4/mmm", "property": "electronic permittivity and Born charges", "method": {"name": "HSE06 perturbation theory, with the ions held, on the structure from r²SCAN+rVV10", "program": "dft", "known_error": "In our tests of HSE06 on 19 crystals without moments, the electronic permittivity was typically 2% from the measured one, and at worst 35% too low."}, "notes": ["The indices and the reflectance, at normal incidence, hold well below the gap and above the vibrations, and the polarisability is by Clausius and Mossotti's relation. A single permittivity is a mean over directions, and the single index and the reflectance follow from the mean electronic permittivity. The principal indices are listed lowest first, and the birefringence is their spread.", "Tensors have x along a and y in the plane of a and b, and a Born tensor is that of the atom at its site's listed position, with a row for each direction of the field. An element's sites are numbered in the structure's order.", "The structure's stability wasn't tested in HSE06.", "The values leave out spin–orbit coupling.", "The remaining notes are on the crystal's structure and ground state.", "The gap in r²SCAN+rVV10 is typically 20 to 30% too narrow, by our tests.", "With spin–orbit coupling a gap in r²SCAN+rVV10 is usually too narrow, so it needn't be nearer the real one than the gap without."], "caution": "Some of these results are doubtful; see the notes after them.", "values": {"electronic_permittivity": 5.28, "refractive_index": 2.3, "principal_refractive_indices": [2.298, 2.299, 2.299], "birefringence": 0.001, "reflectance_below_the_gap": 0.155, "electronic_polarisability_Å3_per_formula_unit": 59.0, "electronic_permittivity_tensor": [[5.29, 0, 0], [0, 5.29, 0], [0, 0, 5.28]], "born_charges_e": [{"site": "Ba1", "mean": 2.52, "tensor": [[2.53, 0, 0], [0, 2.53, 0], [0, 0, 2.51]]}, {"site": "Ba2", "mean": 2.51, "tensor": [[2.5, 0, 0], [0, 2.5, 0], [0, 0, 2.52]]}, {"site": "Sr", "mean": 2.41, "tensor": [[2.41, 0, 0], [0, 2.41, 0], [0, 0, 2.42]]}, {"site": "Te1", "mean": -2.46, "tensor": [[-2.42, 0, 0], [0, -2.42, 0], [0, 0, -2.53]]}, {"site": "Te2", "mean": -2.49, "tensor": [[-2.49, 0, 0], [0, -2.49, 0], [0, 0, -2.48]]}, {"site": "Te3", "mean": -2.52, "tensor": [[-2.53, 0, 0], [0, -2.53, 0], [0, 0, -2.49]]}]}, "structure": {"cell": {"a": 4.92, "c": 34.728}, "sites": [["Ba", "4e", 0, 0, 0.199], ["Ba", "4e", 0, 0, 0.4013], ["Sr", "2a", 0, 0, 0], ["Te", "2b", 0, 0, 0.5], ["Te", "4e", 0, 0, 0.0973], ["Te", "4e", 0, 0, 0.3001]], "relaxed_in": "r²SCAN+rVV10", "starting_structure": "a calculated one from the Alexandria database"}, "ground_state": {"method": "r²SCAN+rVV10", "program": "dft", "energy_above_hull_meV_per_atom": 11, "magnetic_order": "none"}, "notes_on_the_results": {"notes": ["Those differ slightly, which adds to the error of any difference between the runs, and can by itself fail a check.", "The field's k-mesh was a little too coarse. So HSE06's response is corrected by two thirds of the change that r²SCAN shows from that mesh to a converged one, since HSE06's electronic permittivity changed by about that share in our tests. Uncorrected, the mean electronic permittivity is 5.24.", "The remaining notes are on the crystal's structure and ground state.", "Another structure of this formula, one built by analogy with a form of Ba₄CaTe₅, in space group R-3m, lies 6 meV per atom below the crystal."]}, "run_times": {"this_property": ["HSE06 single point (10 atoms, 25 k-points): 18 s on 16 vCPUs (Intel Xeon).", "HSE06 DFPT permittivity and Born charges with their ground state (10 atoms, 25 k-points): 16 min on 32 vCPUs (Intel Xeon).", "r²SCAN DFPT permittivity and Born charges with their ground state (10 atoms, 25 k-points): 4.4 min on 4 vCPUs (Intel Xeon).", "r²SCAN DFPT permittivity and Born charges with their ground state (10 atoms, 49 k-points, further k-points of its own for the field's response): 45 s on 16 vCPUs (Intel Xeon).", "Together these used 9.2 vCPU-hours."]}}